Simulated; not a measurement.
{"formula": "CrRh2Au", "space_group": "P4/mmm", "property": "plasma frequency and Fermi velocity", "method": {"name": "r²SCAN", "program": "The DFT code and BoltzTraP2 26.3.1", "known_error": "In our tests on 28 metals, its plasma frequencies missed the measured ones by 13% in the median and were mostly too high, most of all in the magnets Fe and FeSn, at 1.7 and 2.6 times the measured."}, "notes": ["BoltzTraP2 interpolated the bands from 2669 irreducible k-points. The sums over the Fermi surface are at 300 K, without spin–orbit coupling. The plasma frequency is Drude's, unscreened. All electrons are taken to have one mean free path λ, which isn't calculated. Correlations that make electrons heavier are left out.", "These are the figures of the magnetic order that is given, and can change much with that order.", "The remaining notes are on the crystal's structure and ground state.", "r²SCAN puts the magnetic metals Cr, Fe and Co too low in energy beside many of their compounds, so one that has been made can seem unstable, most of all where that element is among its competing phases.", "r²SCAN can give a metal moments that are too large, or that the real one lacks, and can choose the wrong order."], "values": {"plasma_frequency_eV": 5.18, "rms_fermi_velocity_1e5_m_per_s": 4.35, "resistivity_times_mean_free_path_1e-16_ohm_m2": 8.45, "lowest_plasma_frequency_eV": 3.39, "highest_plasma_frequency_eV": 5.87, "resistivity_times_mean_free_path_along_best_axis_1e-16_ohm_m2": 6.74, "resistivity_times_mean_free_path_along_worst_axis_1e-16_ohm_m2": 17.1}, "structure": {"cell": {"a": 2.729, "c": 7.79}, "sites": [["Cr", "1a", 0, 0, 0], ["Rh", "2h", 0.5, 0.5, 0.2247], ["Au", "1b", 0, 0, 0.5]], "relaxed_in": "r²SCAN", "starting_structure": "a calculated one from the Alexandria database"}, "ground_state": {"method": "r²SCAN", "program": "dft", "energy_above_hull_meV_per_atom": 82, "magnetic_order": "antiferromagnetic"}, "notes_on_the_results": {"notes": ["The plasma frequency is 5.87 eV in the ab plane and 3.39 along c, with a root mean square of 5.18. On their own k-mesh, these sums have 0.79 states per eV and atom at the Fermi level.", "The resistivity times λ is 6.74 × 10⁻¹⁶ Ω m² in the ab plane and 17.1 along c, with a harmonic mean of 8.45."]}, "run_times": {"this_property": ["r²SCAN single point with band energies, 14 runs (8 atoms, 2,304 k-points, spin-polarised): from 15 s (bands at 65 k-points) to 60 s (bands at 320 k-points) on 16 vCPUs, summing to 6.7 min.", "BoltzTraP2, band interpolation and Boltzmann transport, 5 runs (8 atoms, 16 bands): from 10 s (65 irreducible k-points) to 71 s (2,669 irreducible k-points) on 4 vCPUs (Intel Xeon), summing to 2.1 min.", "Together these used 1.9 vCPU-hours."]}}